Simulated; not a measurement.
{"material": "amorphous H₃₉Si₂₂N₂₁C₁₈ at 2.007 g/cm³", "nominal_atomic_percent": {"C": 18.0, "H": 39.0, "N": 21.0, "Si": 22.0}, "how_its_cells_were_made": "Learned potentials (NEPs) cooled 6 melts of about 138 atoms (starting temperature 3400 to 4000 K) at 7.4 to 35 K/ps, at the stated density. Of several coolings of each, the amorphous one of lowest energy was annealed by the learned potential PET-MAD. The amorphous ones were 5 from NEP89 and 1 from the NEP fitted to PBEsol. VASP, in r²SCAN+rVV10 without spin, then relaxed each glass's atoms at 0 K. Springs hindered gas molecules from forming while it was hot. The density is an input. So fast a quench leaves far more dangling bonds than a real film has, and the composition may really crystallise or unmix.", "remarks": ["Some of these results are doubtful; see the notes after them."], "cell": "Number 6 of 6. One cell's values scatter about the glass's.", "atoms_in_the_cell": {"C": 25, "H": 53, "N": 29, "Si": 30}, "structure": {"method": "A learned potential's quench, last relaxed in r²SCAN+rVV10 by our DFT code.", "cubic_cell_side_angstrom": 10.986, "positions_angstrom": {"C": [[3.19, 10.52, 5.07], [9.32, 5.99, 6.41], [0.19, 9.79, 6.05], [0.67, 8.57, 6.38], [0.68, 8.53, 9.52], [1.96, 0.41, 4.74], [7.92, 9.28, 6.78], [3.73, 5.73, 9.98], [9.19, 1.23, 10.81], [1.05, 9.71, 10.4], [2.67, 3.46, 1.41], [6.41, 10.87, 10.37], [3.41, 1.75, 3.09], [4.33, 2.26, 8.68], [3.21, 2.29, 1.71], [7.96, 5.69, 7.07], [10.59, 1.5, 1.99], [10.28, 1.61, 0.52], [9.26, 1.31, 9.3], [2.22, 1.79, 4.09], [10.94, 4.92, 1.49], [3.81, 9.24, 1.65], [5.82, 6.57, 4.71], [0.85, 6.15, 1.55], [5.34, 7.94, 5.32]], "H": [[1.35, 10.83, 4.02], [5.71, 6.8, 0.48], [6.91, 6.46, 4.66], [4.63, 9.28, 2.36], [6.32, 0.31, 9.37], [8.73, 8.94, 6.13], [4.61, 8.39, 4.63], [8.2, 10.26, 7.17], [5.4, 10.86, 10.79], [7.84, 8.59, 7.63], [2.94, 8.76, 2.1], [3.33, 4.38, 4.05], [6.74, 9.83, 10.27], [2.13, 7.86, 4.22], [0.67, 1.67, 2.07], [10.62, 8.61, 9.2], [7.31, 4.1, 4.99], [3.92, 5.39, 0.01], [4.01, 6.43, 2.48], [0.15, 1.96, 10.92], [5.37, 7.03, 7.87], [10.68, 9.87, 5.07], [2.34, 4.15, 2.19], [0.71, 7.63, 10.14], [3.36, 6.76, 10.01], [0.38, 4.13, 2.12], [9.26, 7.0, 5.99], [3.73, 0.71, 2.99], [2.96, 5.09, 9.55], [10.41, 0.48, 2.34], [3.54, 10.24, 1.33], [2.09, 9.66, 10.7], [3.24, 0.22, 10.12], [0.3, 7.1, 1.4], [3.55, 1.65, 0.89], [9.13, 9.39, 10.73], [8.45, 0.74, 8.84], [0.87, 10.67, 9.93], [4.64, 5.68, 9.4], [1.59, 6.12, 0.75], [7.25, 6.47, 6.79], [1.37, 6.23, 2.51], [10.09, 6.09, 7.17], [6.81, 8.52, 2.13], [9.42, 0.41, 4.2], [0.45, 9.7, 0.33], [2.47, 3.76, 0.39], [4.12, 8.66, 0.78], [1.32, 2.12, 3.58], [10.97, 4.52, 0.46], [2.35, 2.54, 4.87], [3.33, 9.73, 4.34], [10.2, 0.87, 8.95]], "N": [[9.64, 6.32, 9.49], [10.16, 3.46, 4.64], [4.35, 4.34, 4.14], [8.2, 6.07, 1.03], [8.68, 8.69, 0.32], [9.23, 8.99, 3.12], [2.38, 3.7, 6.94], [3.51, 6.07, 6.2], [8.54, 3.64, 2.47], [5.11, 10.3, 6.88], [8.41, 2.81, 6.89], [3.15, 8.44, 7.59], [6.07, 4.8, 2.08], [0.06, 1.78, 6.72], [6.31, 10.8, 4.71], [6.34, 2.24, 3.4], [1.28, 6.23, 7.92], [4.63, 2.02, 5.66], [6.79, 2.48, 0.66], [5.49, 4.2, 6.81], [7.62, 0.04, 2.07], [10.62, 3.95, 8.28], [2.39, 0.21, 7.58], [1.57, 2.18, 9.24], [7.92, 3.94, 9.34], [5.19, 2.69, 9.52], [9.51, 6.03, 3.59], [0.91, 5.7, 5.2], [8.89, 1.28, 4.35]], "Si": [[0.97, 2.9, 7.88], [4.12, 3.06, 7.01], [5.12, 5.7, 3.13], [6.9, 3.3, 2.14], [0.89, 7.44, 4.92], [6.48, 3.54, 10.26], [3.39, 9.99, 6.9], [6.56, 5.58, 0.54], [8.66, 7.07, 10.69], [2.82, 1.13, 9.03], [1.49, 7.95, 7.94], [0.28, 5.39, 9.29], [9.98, 7.66, 3.63], [9.13, 3.03, 8.52], [7.49, 0.89, 0.52], [7.25, 4.07, 6.48], [8.09, 5.67, 8.95], [4.77, 2.58, 4.03], [10.23, 5.16, 4.97], [6.32, 9.46, 5.9], [8.07, 9.27, 1.92], [1.06, 0.41, 6.42], [4.82, 0.34, 5.5], [4.32, 7.43, 6.89], [9.22, 5.18, 2.09], [9.65, 2.32, 5.83], [1.97, 5.36, 6.61], [4.88, 5.25, 5.64], [9.63, 2.58, 3.23], [7.21, 0.74, 3.62]]}}, "density": {"method": "It's an input.", "g_per_cm3": 2.01}, "pressure": {"method": "The static pressure at that density, in r²SCAN+rVV10 by our DFT code.", "known_error": "It was within 1.5 GPa of VASP's in 19 films. It depends on the quench, and isn't a prediction of a deposited film's stress.", "gpa": -0.2}, "thermal_conductivity": {"method": "Calculated by the harmonic theory of Allen and Feldman, in r²SCAN+rVV10 without spin, by our plane-wave PAW DFT code. That relaxed the cell's atoms again at its volume, to 0.003 eV/Å, and found its force constants by perturbation theory, at 500 eV and the k-point (¼, ¼, ¼). They were interpolated to 4×4×4 wavevectors, with the long-ranged forces of the Born charges. A mode's diffusivity sums its couplings to the others by the heat flux, and we gave that sum's delta function a Gaussian's standard deviation of 1.8 meV, which is four spacings of the lower half of the modes. The modes have Bose–Einstein statistics, and the structure is frozen at every temperature. Anharmonicity, the long free paths of sound waves, any electrons' heat and a film's interfaces are left out.", "known_error": "It failed its check, and can read far too low. For 17 films of silicon nitride, silicon and carbon at room temperature, it gave a median 0.7 of the measured value, and 0.4 to 1.0 for eight in ten. It told them apart no better than one constant does. Hydrogenated silicon came out at a third of the measured value, and a bulk diamond-like carbon at under a tenth. Three carbon films read 0.8 to 1.5 at room temperature, and 0.4 to 0.9 at 100 K.", "at_300_k_w_per_m_k": 0.696, "along_x_y_and_z_at_300_k_w_per_m_k": [0.667, 0.76, 0.661], "by_temperature_w_per_m_k": {"100 K": 0.311, "150 K": 0.456, "200 K": 0.561, "250 K": 0.638, "300 K": 0.696, "400 K": 0.774, "500 K": 0.821, "600 K": 0.851}}, "dielectric_response": {"method": "Perturbation theory in r²SCAN+rVV10 by our DFT code, on a shifted 2×2×2 mesh, with the ions' part from the harmonic modes at Γ. One soft mode can dominate that part in a cell.", "known_error": "These weren't checked against measurements, and defect levels in a quenched cell's gap can inflate them. In 16 cells the electronic constant was a median 7% above that of a method in VASP, and the static one 11%.", "electronic_dielectric_constant": 3.96, "static_dielectric_constant": 5.95, "mean_born_charges_e": {"C": -0.5, "H": -0.02, "N": -2.33, "Si": 2.7}}, "notes_on_the_results": {"remarks": ["The cells together hold free molecules, which a real film might lose: 4 CH4."]}, "run_times": ["r²SCAN+rVV10 relaxation, perturbation theory with a field and Allen–Feldman sums in our DFT code (137 atoms): 1,040 s on 16 vCPUs (AMD EPYC)."]}